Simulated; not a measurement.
{"formula": "Dy2Tl", "space_group": "Pmmn", "property": "magnetic moments under pressure", "method": {"name": "r²SCAN, from cells of slightly less and more volume with the shape and atoms relaxed, at 0 K", "program": "our DFT code", "known_error": "In our tests of r²SCAN on three strongly magnetic metals, the net moment's fall with pressure was within 12% of the measured one in two of them, but three times too small in YFe₂, and in 29 crystals whose d ln m/d ln V was 1 or more, another meta-GGA found no magnetic order in half, and typically differed by a factor of two in the rest; none of those tests used our PAW files with 4f in the core."}, "notes": ["The values leave out spin–orbit coupling.", "The remaining notes are on the crystal's structure and ground state.", "Dy is calculated as trivalent, with its 4f electrons held in the core, so their moment and levels are left out. Its PAW file is pslibrary's, regenerated with an added f projector that was set by agreement with VASP.", "The ground state's values with spin–orbit coupling are our DFT code's without it, plus the changes that VASP finds in r²SCAN, since our DFT code can't add it with our PAW files that hold 4f electrons in the core."], "caution": "The crystal's structure or ground state is in some doubt; see the notes after the results.", "values": {"log_moment_slope_with_log_volume": 0.11, "hydrostatic_bulk_modulus_GPa": 58.7}, "structure": {"origin_choice": 2, "cell": {"a": 5.39, "b": 6.694, "c": 9.235}, "sites": [["Dy", "2a", 0.25, 0.25, 0.078], ["Dy", "2b", 0.25, 0.75, 0.408], ["Dy", "4e", 0.25, 0.5126, 0.7421], ["Tl", "2a", 0.25, 0.25, 0.4163], ["Tl", "2b", 0.25, 0.75, 0.0782]], "relaxed_in": "r²SCAN", "starting_structure": "a measured one from the Crystallography Open Database"}, "ground_state": {"method": "r²SCAN", "program": "our DFT code", "energy_above_hull_meV_per_atom": 19, "magnetic_order_without_4f_moments": "ferromagnetic", "kind_of_order_is_decided_in_this_method": false}, "notes_on_the_results": {"notes": ["With 2% less and more volume (steps of 0.02 in ln V), and the shape and atoms relaxed, in the same magnetic order, the pressure changes by +1.22 and −1.12 GPa, which is a bulk modulus of 58.7 GPa. Each 1% of volume changes a by 0.33%, b by 0.41% and c by 0.27%.", "The integral of the spin density's size, which is 0.35 μB per atom, changes by −0.22% when squeezed and by +0.21% when stretched, so d ln m/d ln V is 0.11. The net moment changes by +0.002 and −0.002 μB per formula unit.", "The remaining notes are on the crystal's structure and ground state.", "The crystal's relaxation began in space group P6_3/mmc with 6 atoms in the primitive cell, and didn't keep that symmetry.", "The magnetic order is undecided, since the lowest states are too close to rank with confidence. DFT often gives a metal weak moments, outside its 4f shells, that the real one lacks, so this one's may not be real.", "Its lanthanide's own metal may have a lower magnetic order or stacking than we have counted, which could raise the energy above the hull slightly."]}, "run_times": {"this_property": ["Our DFT code, r²SCAN relaxation in a fixed cell, 8 runs (24 atoms, 140 k-points, spin-polarised): from 1.9 min (3 steps) to 3.0 min (4 steps) on 16 vCPUs (AMD EPYC), summing to 19 min."]}}